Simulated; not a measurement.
{"formula": "Pr2O2Te", "space_group": "I4/mmm", "property": "point defect", "of": {"defect": "Sm on Pr's site"}, "method": {"name": "r²SCAN supercell at one k-point, searched from several starting structures in PBEsol, corrected for its size, and set against HSE06's band edges, with the 4f electrons of Sm held in the core, as many as Sm³⁺ has", "program": "VASP 6.6.1, with our DFT code for the band edges and the permittivity, and pydefect 0.10.1 for the correction", "known_error": "This sort of defect wasn't checked systematically, but donors' levels deeper than 0.1 eV were 0.4 eV from measured ones on average, and anion vacancies' 0.6 eV; any level at which the 4f shell of Sm gains or loses an electron is missing, and so is any charge that needs one, and localised holes were up to 0.8 eV too deep; formation energies were 0.5 eV off for Schottky and Frenkel pairs, nearly all in halides, and a like calculation of neutral oxygen vacancies was 0.8 eV off."}, "notes": ["Charges from +2 to −2 were calculated, in a supercell of 60 atoms whose images lie 11.6 Å apart. There, at one mean-value k-point, away from Γ, VASP relaxed 13 defect structures with PBEsol, and then, with r²SCAN, the best at each charge that the defect held. A relaxation stops, often at its first step in the second functional, once it is predicted to gain under 4 meV more in the first or 8 meV in the second, and that gain is counted. One that runs out of steps may have up to 50 meV left. The size correction (after Kumagai and Oba) uses a static permittivity of 14 to 23 by axis.", "O₂ is taken as no richer than at 1000 K and 1 bar, and all else is at 0 K.", "The remaining notes are on the crystal's structure and ground state.", "Pr is calculated as trivalent, with its 4f electrons held in the core, so their moment and levels are left out. Its PAW file is pslibrary's, regenerated with an added f projector that was set by agreement with VASP.", "Pr's filled 4f level can really lie above the anions' bands, and narrow the gap greatly.", "The gap in r²SCAN is usually too narrow, unless a real 4f level lies inside it.", "With spin–orbit coupling a gap in r²SCAN is usually too narrow, so it needn't be nearer the real one than the gap without.", "The ground state's values with spin–orbit coupling are our DFT code's without it, plus the changes that VASP finds in r²SCAN, since our DFT code can't add it with our PAW files that hold 4f electrons in the core."], "caution": "Some of these results are doubtful; see the notes after them.", "structure": {"cell": {"a": 4.097, "c": 13.063}, "sites": [["Pr", "4e", 0, 0, 0.3406], ["O", "4d", 0, 0.5, 0.25], ["Te", "2a", 0, 0, 0]], "relaxed_in": "r²SCAN", "starting_structure": "a measured one from the Crystallography Open Database"}, "values": {"host_band_gap_eV": 2.36, "stable_charges": [1, 0], "transition_levels": [{"charges": "+1/0", "above_valence_band_eV": 0.03, "below_conduction_band_eV": 2.33}], "formation_energy_with_fermi_level_at_valence_band_top_eV": {"+1": 0.07, "0": 0.1}, "formation_energy_with_fermi_level_in_mid_gap_eV": 0.1, "growth_for_these_energies": {"favours_the_defect": "most", "chemical_potentials_from_elements_at_0_K_eV": {"Sm": -0.23, "Pr": 0.0}, "in_equilibrium_with": ["solid Sm₂O₂Te from the Materials Project"]}, "unpaired_electrons_outside_4f_shells": {"+1": 1, "0": 0}}, "ground_state": {"method": "r²SCAN", "program": "our DFT code", "energy_above_hull_meV_per_atom": 0, "magnetic_order_without_4f_moments": "none"}, "notes_on_the_results": {"notes": ["Aligned by the mean electrostatic potential, HSE06's valence-band top lies 0.27 eV below r²SCAN's, and its conduction-band bottom 0.03 eV above r²SCAN's, whose gap is 2.06 eV with the supercell's settings. These values leave out spin–orbit coupling, which narrows the ground state's gap by 0.12 eV. The 4f electrons of Pr are held in the core, so any band edge, level or trapping that they would bring is left out. Unless it is said below, a deep level stays put while those edges move, so its depth changes by that edge's shift.", "At the level (+1/0) the hole is localised on a pair of Te that were 4.09 Å apart, though it is at the point of spreading. Its energy is taken from the orbital that it empties, in the distorted cell with that orbital filled, since r²SCAN would spread it out, and moves with the valence-band top from r²SCAN to HSE06. In our tests holes that spread this far over their neighbours came out 0.2 to 0.3 eV too deep in a cell of the usual size.", "At a charge of 0, it has 4 O at 2.30 Å, where Pr had 4 O at 2.37 Å. At a charge of +1 the defect has the localised hole. It is shared by two Te, which close from 4.09 to 3.63 Å and hold 34% and 24% of its orbital.", "The competing phases have Pr and Sm only as trivalent, so a real phase with another valence could raise the defect's least cost.", "The 4f electrons of Sm are held in the core, so any band edge, level or trapping that they would bring is left out. A real Pr ion may take a hole itself, and turn tetravalent, so a state or level that has holes on other atoms may not be real.", "These further numbers aren't settled. The distortion that traps the hole costs 0.74 eV, so that its light would peak at 1.60 eV.", "With the Fermi level at the valence-band top, the formation energy is 4.04 eV at a charge of +2. By these runs that charge is never stable, and in a larger cell the defect may not keep it.", "At a charge of +1 the hole is no deeper than so loose a carrier can come out too deep, so it may not be localised at all. The level (+1/0) lies so near the valence-band top that the charge +1 may not be stable. An electron that might trap itself beside it wasn't sought. Only the nearest neighbours are listed, so longer bonds may be left out.", "The remaining notes are on the crystal's structure and ground state.", "The ground state's band edges weren't searched for again with spin–orbit coupling, so its gap with that may be too wide."]}, "run_times": {"this_property": ["Our DFT code, r²SCAN single point (5 atoms, 100 k-points): 9 s on 4 vCPUs (Intel Xeon).", "Our DFT code, HSE06 single point with band energies (5 atoms, 147 k-points, bands at 4 k-points): 44 s on 16 vCPUs (AMD EPYC).", "Our DFT code, r²SCAN single point with band energies (5 atoms, 147 k-points, bands at 4 k-points): 11 s on 4 vCPUs (Intel Xeon).", "Our DFT code, r²SCAN DFPT Γ-point phonons, permittivity and Born charges with their ground state (5 atoms, 147 k-points, 256-point k-mesh for the field's response in a reduced basis, 1,872-point k-mesh for the sum of the electric susceptibility): 3.2 min on 4 vCPUs (Intel Xeon).", "pydefect, finite-size charge corrections, 14 runs: 2 to 5 s each on 4 vCPUs (Intel Xeon), summing to 42 s.", "Its runs, timed or not, include those on the perfect crystal, and any on an element, but not those behind its hull of competing phases."]}}